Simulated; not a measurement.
{"formula": "InF3", "space_group": "Pm-3m", "property": "orbital make-up of the electronic states", "method": {"name": "r²SCAN, with Löwdin's projections of the states", "program": "our DFT code", "known_error": "In our tests on 61 crystals, our DFT code and VASP agreed within 0.05 eV on a centre and 1 point on a share nine times in ten, but another choice of orbitals often changes a share by 10 to 60% of itself, and typically moves a centre by 0.1 eV, or by 0.3 for an early metal's d and 0.7 for a metal's p."}, "notes": ["Our DFT code projects the states on free atoms' orbitals, made orthogonal by Löwdin's method, and our own script averages over energy, so counts and shares are approximate.", "A shell's centre is the mean energy of the middle 80% of its filled states, over all its element's atoms, and its marks are the means around their 10% and 90% points. Its count includes its share of the bonds, so a formally empty shell has one too.", "What a shell has below the lowest energy that is counted, as in the 2s bands of N, O and F, is left out, so its count can be short.", "Energies are from the valence-band top, and states are counted down to −12 eV, or −17 for In 5s. A shell may have gaps between its marks, so its centre is a mean and needn't be a level. Weight in a distant band can pull a mark far out, and the centre too.", "The shares of the highest filled and the lowest empty state are means over any states that are degenerate with them. Those within 0.3 eV can differ, since a flatter band nearby can outweigh that state.", "The rest of the states lies in shells that aren't named, such as most elements' outer s, or in no orbital, as between the atoms.", "These states are calculated without spin–orbit coupling, which would split In 5p.", "The remaining notes are on the crystal's structure and ground state.", "The gap of a halide in r²SCAN is typically 25 to 35% too narrow, by our tests."], "structure": {"cell": {"a": 4.136}, "sites": [["In", "1a", 0, 0, 0], ["F", "3d", 0.5, 0, 0]], "relaxed_in": "r²SCAN", "starting_structure": "a calculated one from the Open Quantum Materials Database"}, "values": {"filled_shells": {"In 5s": {"electrons_per_atom": 0.4, "centre_eV": -4.1, "lower_mark_eV": -5.1, "upper_mark_eV": -2.6}, "In 5p": {"electrons_per_atom": 0.5, "centre_eV": -2.08, "lower_mark_eV": -3.6, "upper_mark_eV": -1.0}, "F 2p": {"electrons_per_atom": 5.7, "centre_eV": -1.0, "lower_mark_eV": -3.4, "upper_mark_eV": -0.2}}, "shares_within_0.3_eV_of_the_valence_band_top_percent": {"F 2p": 98, "the rest": 2}, "shares_within_0.3_eV_of_the_conduction_band_bottom_percent": {"In 5s": 80, "In 5p": 3, "F 2p": 2, "the rest": 15}, "shares_of_the_highest_filled_state_percent": {"F 2p": 100}, "shares_of_the_lowest_empty_state_percent": {"In 5s": 85, "the rest": 15}}, "ground_state": {"method": "r²SCAN", "program": "our DFT code", "energy_above_hull_meV_per_atom": 18, "magnetic_order": "none"}, "notes_on_the_results": {"notes": ["The remaining notes are on the crystal's structure and ground state.", "The crystal's relaxation began in space group R-3m with 4 atoms in the primitive cell, and ended within 0.03 Å of the higher symmetry of space group Pm-3m.", "The crystal lies 18 meV per atom above another structure of this formula, a measured one (COD 1535574) in space group R-3c."]}, "run_times": {"this_property": ["Our DFT code, r²SCAN single point with density of states (4 atoms, 6×6×6 k-mesh, 14×14×14 k-mesh for the density of states): 5 s on 4 vCPUs (AMD EPYC)."]}}